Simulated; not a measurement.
{"formula": "YPt3Si", "space_group": "I4mm", "property": "Bader charges", "method": {"name": "r²SCAN, with Bader's analysis of the density", "program": "our DFT code", "known_error": "In our tests on over 100 crystals, our DFT code's and VASP's mean charges of an element differed by 0.01 e in the median, and by about 0.3 e at most, in perchlorates, where our DFT code's match a calculation with all the electrons."}, "notes": ["Sites are numbered by element in the order of the structure's list, and are given only where an element's atoms differ by 0.05 e or more.", "A Bader charge is not an oxidation state: in a salt it's usually smaller, and in an alloy it also counts how the atoms share the space.", "Our own script averages the atoms' charges, and gives any maximum of the density on a bond between two like atoms of a non-metal or metalloid to those atoms.", "Electrons between the atoms, as in an electride, count as an atom's unless the density has a maximum there.", "The values leave out spin–orbit coupling."], "structure": {"cell": {"a": 4.004, "c": 10.972}, "sites": [["Y", "2a", 0, 0, 0], ["Pt", "2a", 0, 0, 0.4185], ["Pt", "4b", 0, 0.5, 0.2426], ["Si", "2a", 0, 0, 0.6248]], "relaxed_in": "r²SCAN", "starting_structure": "a calculated one from the Alexandria database"}, "values": {"mean_charges_e": {"Y": 1.89, "Pt": -1.18, "Si": 1.64}, "charges_of_unlike_sites_e": {"Pt1": -1.53, "Pt2": -1.0}, "mean_basin_volumes_Å3": {"Y": 14.3, "Pt": 21.7, "Si": 8.5}}, "ground_state": {"method": "r²SCAN", "program": "our DFT code", "energy_above_hull_meV_per_atom": 0, "magnetic_order": "none"}, "run_times": {"this_property": ["Our DFT code, r²SCAN single point with Bader charges (5 atoms, 972 k-points): 25 s on 4 vCPUs (AMD EPYC)."]}}